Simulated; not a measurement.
{"formula": "AgCu2O4", "space_group": "I4_1/a", "property": "band gap", "method": {"name": "HSE06, without phonons or spin–orbit coupling", "program": "dft", "known_error": "In our tests HSE06 closed several narrow gaps, of up to 0.3 eV, and an optical one of 0.75 eV. A zero can also be false where the real crystal has a lower symmetry."}, "notes": ["The calculation keeps the crystal's symmetry, so it could miss a gap that needs orbitals or charges to order, or atoms to pair.", "The remaining notes are on the crystal's structure and ground state.", "r²SCAN binds monovalent Cu in oxides too weakly against divalent Cu and the metal, by about 0.1 eV for each Cu atom in our test against measurement. So it makes Cu₂O unstable against CuO and Cu, though the real one is stable."], "caution": "The crystal's structure or ground state is in some doubt; see the notes after the results.", "values": {"band_gap_eV": 0.0}, "structure": {"origin_choice": 2, "cell": {"a": 5.465, "c": 10.087}, "sites": [["Ag", "4a", 0, 0.25, 0.125], ["Cu", "8d", 0, 0, 0.5], ["O", "16f", 0.1911, 0.0265, 0.3508]], "relaxed_in": "r²SCAN", "starting_structure": "a calculated one from the Alexandria database"}, "ground_state": {"method": "r²SCAN", "program": "dft", "energy_above_hull_meV_per_atom": 59, "band_gap_eV": 0.0, "magnetic_order": "none"}, "notes_on_the_results": {"notes": ["The remaining notes are on the crystal's structure and ground state.", "By the formula's charges, there are holes on its Cu, its Ag or its anions, which r²SCAN may spread too far. So the real crystal may have moments or a gap, as most other salts with such holes do in our calculations."]}, "run_times": {"this_property": ["HSE06 single point with band energies (14 atoms, 5×5×5 k-mesh, bands at 9 k-points): 44 s on 16 vCPUs (AMD EPYC).", "HSE06 single point (14 atoms, 5×5×5 k-mesh): 32 s on 16 vCPUs (AMD EPYC).", "Together these used 20 vCPU-minutes."]}}